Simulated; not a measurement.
{"formula": "SiC", "space_group": "P6_3mc", "property": "point defect", "of": {"defect": "Al on Si's site", "site": ["Si", "2a", 0, 0, 0]}, "method": {"name": "r²SCAN supercell at one k-point, searched from several starting structures in PBEsol, corrected for its size, and set against HSE06's band edges", "program": "VASP 6.6.1, with our DFT code for the band edges and the permittivity, and pydefect 0.10.1 for the correction", "known_error": "Twenty-four acceptors' levels were 0.26 eV from measured ones on average, and mostly too deep, and localised holes were up to 0.8 eV too deep; formation energies were 0.5 eV off for Schottky and Frenkel pairs, nearly all in halides, and a like calculation of neutral oxygen vacancies was 0.8 eV off."}, "notes": ["Only the nearest neighbours are listed, so longer bonds may be left out. An element's sites are numbered in the order in which the structure lists them. HSE06 often makes so wide a gap too narrow, by a few tenths of an eV or, in the widest, by over 2 eV, so levels may lie further from one edge or both than is given, and one just inside the true gap may be missed. The edges' error also passes into the formation energies of charged states, and of those with a shallow or localised carrier.", "The remaining notes are on the crystal's structure and ground state.", "The gap in r²SCAN is typically 20 to 30% too narrow, by our tests."], "caution": "Some of these results are doubtful; see the notes after them.", "structure": {"cell": {"a": 3.078, "c": 15.106}, "sites": [["Si", "2a", 0, 0, 0], ["Si", "2b", "1/3", "2/3", 0.1668], ["Si", "2b", "1/3", "2/3", 0.8333], ["C", "2a", 0, 0, 0.3746], ["C", "2b", "1/3", "2/3", 0.0418], ["C", "2b", "1/3", "2/3", 0.7083]], "relaxed_in": "r²SCAN", "starting_structure": "a measured one from the Crystallography Open Database"}, "values": {"host_band_gap_eV": 2.92, "stable_charges": [0, -1], "further_charges_may_be_stable": true, "transition_levels": [{"charges": "0/-1", "above_valence_band_eV": null, "below_conduction_band_eV": null}], "formation_energy_with_fermi_level_at_valence_band_top_eV": {"0": null, "-1": 2.17}, "formation_energy_with_fermi_level_in_mid_gap_eV": 0.72, "growth_for_these_energies": {"favours_the_defect": "most", "chemical_potentials_from_elements_at_0_K_eV": {"Al": -0.39, "Si": -0.6}, "in_equilibrium_with": ["elemental C", "solid Al₄C₃ from the Materials Project"]}, "unpaired_electrons": {"0": 1, "-1": 0}}, "ground_state": {"method": "r²SCAN", "program": "our DFT code", "energy_above_hull_meV_per_atom": 0, "magnetic_order": "none"}, "notes_on_the_results": {"notes": ["Charges from +1 to −1 were calculated, in a supercell of 108 atoms whose images lie 9.2 Å apart. There, at one mean-value k-point, away from Γ, VASP relaxed 24 defect structures with PBEsol, and then, with r²SCAN, the best at each charge that the defect held. A relaxation stops, often at its first step in the second functional, once it is predicted to gain under 4 meV more in the first or 8 meV in the second, and that gain is counted. One that runs out of steps may have up to 50 meV left. The size correction (after Kumagai and Oba) uses a static permittivity of 9.8 to 10.2 by axis. Each of three sites of Si had its own search through the charges. The numbers here are for the site Si1, on which the defect costs least in r²SCAN, to within 0.05 eV, at a charge of 0.", "Aligned by the mean electrostatic potential, HSE06's valence-band top lies 0.49 eV below r²SCAN's, and its conduction-band bottom 0.03 eV above r²SCAN's, whose gap is 2.40 eV with the supercell's settings. Unless it is said below, a deep level stays put while those edges move, so its depth changes by that edge's shift.", "With r²SCAN, VASP also ran the states that are stable or nearly so in a larger supercell, of 228 atoms whose images lie 13.4 Å apart, but at a charge of 0, a carrier that was held in the first cell didn't stay localised there. So they all keep the first cell's energies, of which that state's is less sure than usual.", "It isn't known whether the defect can turn positive.", "At a charge of −1, it has 4 C at 1.97 Å, where Si had 4 C at 1.89 Å. At a charge of 0 the defect has the localised hole. 32% of its orbital is on one C, with 36% in all on four more C nearby. The first C's 3 bonds to Si, of 1.85 Å, lengthen by 0.03 Å, and its bond to Al, of 1.96 Å, lengthens by 0.17 Å.", "The following capture's numbers are only for information, and aren't settled, since the energy of one of its two charges isn't. At a charge of 0 the defect can capture an electron from the conduction-band bottom, which frees 2.39 eV. The atoms then move, by 1.0 amu^½ Å in mass-weighted distance, and give 0.70 eV to phonons, so the emission peaks at 1.70 eV. Of that relaxation, 0.11 eV is the correction for the cell's size, mostly for the ions' polarisation beyond it. The motion and its forces are only those within the cell. By the forces that set off that motion, the phonons' mean energy is 84 meV, and so the Huang–Rhys factor is 8.3. That makes the band 0.57 eV wide at half its height in the cold, and 0.59 eV at 300 K. The two states' parabolas cross 1.0 eV up, which is the classical barrier to capture without light. Any error in HSE06's gap passes into these energies.", "The levels on the other sites are only for information, and are from r²SCAN's energies, counted from HSE06's valence-band top. On Si3 it costs 0.03 eV more in mid-gap, and has (0/−1) at 0.57 eV. On Si2 it costs 0.04 eV more in mid-gap, and has (0/−1) at 0.58 eV.", "At a charge of 0 the hole was trapped only in the first supercell, so it may be shallow, and that charge's energy and levels aren't settled.", "These numbers aren't settled, and are only for information. With the Fermi level at the valence-band top, the formation energy came out at 1.65 eV at a charge of 0. A localised carrier's energy is from an orbital of the distorted cell without it, and moves with its band edge from r²SCAN to HSE06. Counted from the valence-band top, the runs put the level (0/−1) at 0.52 eV.", "With the Fermi level less than 0.74 eV below the conduction-band bottom its energy is below zero, so it would form until it had pushed the Fermi level back.", "The remaining notes are on the crystal's structure and ground state.", "One structure of this formula that might lie lower, SiC (a second form in space group R3m, with 98 atoms in its primitive cell), went uncalculated, so the energy above the hull may be too low."]}, "run_times": {"this_property": ["Our DFT code, r²SCAN single point (12 atoms, 128 k-points): 3 s on 4 vCPUs (AMD EPYC).", "Our DFT code, HSE06 single point (12 atoms, 128 k-points): 12 s on 16 vCPUs (AMD EPYC).", "Our DFT code, r²SCAN single point with band energies (12 atoms, 200 k-points, bands at 4 k-points): 6 s on 4 vCPUs (AMD EPYC).", "Our DFT code, r²SCAN DFPT Γ-point phonons, permittivity and Born charges with their ground state (12 atoms, 128 k-points, 128-point k-mesh for the density and further k-points of its own for the field's response): 23 s on 16 vCPUs (AMD EPYC).", "pydefect, finite-size charge corrections, 37 runs: 2 to 7 s each on 4 vCPUs, summing to 2.2 min.", "Its runs, timed or not, include those on the perfect crystal, and any on an element, but not those behind its hull of competing phases."]}}